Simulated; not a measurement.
{"formula": "C6H4Au2Cl6N2S2", "space_group": "C2/c", "property": "refractive index and optical absorption", "method": {"name": "r²SCAN+rVV10 by independent particles, moved to HSE06's gap, without excitons, local fields, phonons or spin–orbit coupling", "program": "dft", "known_error": "In our tests on three crystals of molecules or rare-gas atoms the refractive index was 6 to 9% too high, partly because their relaxed cells are denser than the measured ones."}, "notes": ["Local fields, which are strong in a molecule or a molecular ion, would lower the index most along its bonds, and can halve the birefringence. If p, d or f levels of Au form a band edge, spin–orbit coupling mixes them, which can brighten a weak or forbidden transition, though not one that parity forbids.", "The onsets rest on HSE06's gap, which is too narrow in such crystals, and leave out excitons, which lower a real edge and so take back much of that error, or reverse it. In our two tests, that gap lay 0.3 and 0.4 eV above the measured edge of absorption."], "caution": "Some of these results are doubtful; see the notes after them.", "structure": {"cell": {"a": 9.18, "b": 16.217, "c": 10.536, "beta": 94.53}, "sites": [["Au", "4c", 0.25, 0.25, 0], ["Au", "4e", 0, 0.2428, 0.25], ["C", "8f", 0.0737, 0.0702, 0.2788], ["C", "8f", 0.1654, 0.0078, 0.3186], ["C", "8f", 0.2292, 0.3553, 0.648], ["N", "8f", 0.136, 0.1473, 0.2999], ["H", "8f", 0.1448, 0.0577, 0.8172], ["H", "8f", 0.1626, 0.3014, 0.6252], ["S", "8f", 0.1713, 0.4531, 0.62], ["Cl", "8f", 0.0314, 0.1882, 0.9336], ["Cl", "8f", 0.1501, 0.3768, 0.9508], ["Cl", "8f", 0.1661, 0.3407, 0.3154]], "relaxed_in": "r²SCAN+rVV10", "starting_structure": "a measured one from the Crystallography Open Database"}, "values": {"refractive_index_at_long_wavelengths": 1.99, "electronic_permittivity": 3.94, "refractive_index_at_589_nm": 2.09, "refractive_index_at_589_nm_by_polarisation": {"at 20° from c": 1.65, "along b": 2.22, "at 25° from a": 2.32}, "birefringence_at_long_wavelengths": 0.556, "birefringence_at_589_nm": 0.667, "abbe_number": null, "onset_of_direct_absorption_at_1_per_μm_eV": 2.56, "onset_above_band_gap_eV": 0.12, "onset_of_direct_absorption_at_10_per_μm_eV": 3.56, "direct_absorption_at_589_nm_per_μm": 0, "efficiency_of_an_ideal_solar_cell_0.5_μm_thick_by_direct_absorption_percent": 9.3}, "ground_state": {"method": "r²SCAN+rVV10", "program": "dft", "energy_above_hull_meV_per_atom": 163, "magnetic_order": "none"}, "notes_on_the_results": {"notes": ["Every transition is moved up by 0.80 eV, which makes the least direct gap 2.46 eV, as in HSE06. That is also its band gap, to within 0.02 eV.", "The transition across r²SCAN+rVV10's least direct gap, at Γ, is forbidden or nearly so: its Kane energy 2|p|²/m is under 0.01 eV. The first transition at that point whose mean Kane energy is 1 eV or more lies 2.32 eV higher.", "The polarisations' onsets lie close together: their spread, from where one reaches 1 per μm to where all do, is 0.06 eV.", "Up to 9 eV, the mean ε₂, smoothed by 0.1 eV, has 6 peaks, of which the lowest in energy and the most prominent are 0.35 at 2.9 eV, 2.4 at 3.8 eV, 5.9 at 4.9 eV and 6.3 at 5.4 eV.", "The mean index rises by 0.1512 from 656 to 486 nm, for an Abbe number of 7.2, which doesn't count, since the crystal absorbs at or near those wavelengths.", "Sunlight (AM1.5G) offers 7.0 mA/cm² above the band gap of 2.44 eV, of which a film 500 nm thick on a mirror, with no reflection at its front, absorbs 4.8. With only the radiative loss of a perfect absorber with that gap, a film's efficiency would be 9.3%.", "Spin–orbit coupling, which is left out, widens the least direct gap by 0.06 eV, and may move the onsets by as much.", "The remaining notes are on the crystal's structure and ground state.", "In our tests on crystals of molecules, so narrow a gap in r²SCAN+rVV10 was typically 25 to 40% narrower than HSE06's."]}, "run_times": {"this_property": ["HSE06 single point with band energies (44 atoms, 18 k-points, bands at 4 k-points): 60 s on 32 vCPUs (Intel Xeon).", "r²SCAN+rVV10 single point with independent-particle optics (44 atoms, 3×3×3 k-mesh, 285 bands, k·p interpolation between the k-points): 34 s on 16 vCPUs (AMD EPYC).", "r²SCAN+rVV10 single point with independent-particle optics (44 atoms, 3×3×3 k-mesh, 1 k-point for the optics, 67 empty bands): 21 s on 16 vCPUs (AMD EPYC).", "Together these used 47 vCPU-minutes."]}}